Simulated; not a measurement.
{"formula": "Y4GeAs3", "space_group": "Pm-3m", "property": "orbital make-up of the electronic states", "method": {"name": "r²SCAN, with Löwdin's projections of the states", "program": "our DFT code", "known_error": "In our tests on 61 crystals, our DFT code and VASP agreed within 0.05 eV on a centre and 1 point on a share nine times in ten, but another choice of orbitals often changes a share by 10 to 60% of itself, and typically moves a centre by 0.1 eV, or by 0.3 for an early metal's d and 0.7 for a metal's p."}, "notes": ["Our DFT code projects the states on free atoms' orbitals, made orthogonal by Löwdin's method, and our own script averages over energy, so counts and shares are approximate.", "A shell's centre is the mean energy of the middle 80% of its filled states, over all its element's atoms, and its marks are the means around their 10% and 90% points. Its count includes its share of the bonds, so a formally empty shell has one too.", "Energies are from the Fermi level, and states are counted down to −17 eV. A shell may have gaps between its marks, so its centre is a mean and needn't be a level. Weight in a distant band can pull a mark far out, and the centre too.", "Densities of states are of both spins, and are converged to about 5%, except beside narrow peaks and in dips. Those at the Fermi level are averaged over about 0.1 eV, so beside a steep edge they take in its tail.", "The rest of the states lies in shells that aren't named, such as most elements' outer s, or in no orbital, as between the atoms. Most metals' empty p shells aren't projected on, so their neighbours' counts and shares take in part of that weight.", "The d shell of Y is wide enough to take in part of the neighbours' states, so its weight in the filled states and at the Fermi level can be too high."], "structure": {"cell": {"a": 5.835}, "sites": [["Y", "1a", 0, 0, 0], ["Y", "3c", 0, 0.5, 0.5], ["Ge", "1b", 0.5, 0.5, 0.5], ["As", "3d", 0.5, 0, 0]], "relaxed_in": "r²SCAN", "starting_structure": "a calculated one from the Alexandria database"}, "values": {"filled_shells": {"Y 4d": {"electrons_per_atom": 1.9, "centre_eV": null, "lower_mark_eV": null, "upper_mark_eV": -0.6}, "Ge 4s": {"electrons_per_atom": 1.4, "centre_eV": -7.6, "lower_mark_eV": -7.8, "upper_mark_eV": -6.5}, "Ge 4p": {"electrons_per_atom": 3.1, "centre_eV": -1.1, "lower_mark_eV": -2.8, "upper_mark_eV": -0.3}, "As 4s": {"electrons_per_atom": 1.5, "centre_eV": -10.02, "lower_mark_eV": -10.4, "upper_mark_eV": -9.4}, "As 4p": {"electrons_per_atom": 4.0, "centre_eV": -1.93, "lower_mark_eV": -3.1, "upper_mark_eV": -0.8}}, "states_at_the_fermi_level_per_eV_per_atom": 0.27, "mean_states_per_eV_per_atom_in_ranges_from_the_fermi_level": {"−1.5 to 0 eV": 0.8, "−0.3 to 0 eV": 0.33, "0 to 0.3 eV": 0.26, "0 to 1.5 eV": 0.16}, "shares_at_the_fermi_level_percent": {"Ge 4p": 40, "Y 4d": 37, "As 4p": 20, "the rest": 2}, "states_at_the_fermi_level_per_eV_per_atom_of_its_element": {"Y 4d": 0.2, "Ge 4s": 0.006, "Ge 4p": 0.87, "As 4s": 0.002, "As 4p": 0.14}}, "ground_state": {"method": "r²SCAN", "program": "our DFT code", "energy_above_hull_meV_per_atom": 60, "magnetic_order": "none"}, "notes_on_the_results": {"notes": ["Part of Y 4d lies far down, among the s bands, which pull its lower mark down to −8.0 eV, and can pull its centre too, which comes out at −2.12 eV, so neither is given as a value.", "Within 1.5 eV of the Fermi level the density of states, per eV and atom and averaged over about 0.1 eV, is highest (1.30) at the lower end of that range. Within 1.5 eV of the Fermi level it is lowest (0.050) at +0.70 eV."]}, "run_times": {"this_property": ["Our DFT code, r²SCAN single point with density of states (8 atoms, 6×6×6 k-mesh, 11×11×11 k-mesh for the density of states): 22 s on 4 vCPUs (AMD EPYC)."]}}